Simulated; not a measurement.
{"formula": "Ti2Sn", "space_group": "Cmcm", "property": "electric field gradients and quadrupole couplings", "method": {"name": "r²SCAN", "program": "dft", "known_error": "In our tests on 74 crystals, none a known magnet or with a U, 83 quadrupole couplings lay typically 10% from the measured ones, but small ones can be far off, and in four salts with nearly degenerate d orbitals Fe's Mössbauer splittings were mostly 1.6 to 3 times too large."}, "notes": ["The gradients are for atoms at rest. Vzz is the tensor's principal value of largest size. A coupling is the size of eQVzz/h, for the isotope's tabulated quadrupole moment Q (Stone, IAEA, INDC(NDS)-0833, 2021). A site's number counts its element's sites in the structure's order.", "Spin–orbit coupling is left out, which can move the gradients at and beside Sn. In our tests it moved some heavy elements' by next to nothing, and Bi's in Bi₂Se₃ by over half.", "The gradients are those of the magnetic state, whose order, uneven filling of the orbitals or slight distortion can give a site a gradient or an asymmetry that the structure's symmetry forbids. Where it makes a site's atoms differ, the largest is given. An NQR line leaves out the hyperfine field of that order, which would split it.", "The remaining notes are on the crystal's structure and ground state.", "r²SCAN can give a metal moments that are too large, or that the real one lacks, and can choose the wrong order."], "caution": "Some of these results are doubtful; see the notes after them.", "structure": {"cell": {"a": 3.626, "b": 13.944, "c": 4.416}, "sites": [["Ti", "4c", 0, 0.0697, 0.25], ["Ti", "4c", 0, 0.739, 0.25], ["Sn", "4c", 0, 0.3979, 0.25]], "relaxed_in": "r²SCAN", "starting_structure": "a calculated one from the Open Quantum Materials Database"}, "values": {"sites": {"Ti1": {"Vzz_1e21_V_per_m2": -2.81, "asymmetry": 0.85, "Vzz_axis": "along b", "isotope": "49Ti", "quadrupole_coupling_size_MHz": 16.8, "highest_NQR_line_MHz": 3.31}, "Ti2": {"Vzz_1e21_V_per_m2": 1.14, "asymmetry": 0.59, "Vzz_axis": "along b", "isotope": "49Ti", "quadrupole_coupling_size_MHz": 6.82, "highest_NQR_line_MHz": 1.41}, "Sn": {"Vzz_1e21_V_per_m2": -3.86, "asymmetry": 0.9}}}, "ground_state": {"method": "r²SCAN", "program": "dft", "energy_above_hull_meV_per_atom": 26, "magnetic_order": "ferrimagnetic"}, "notes_on_the_results": {"notes": ["At Sn, a coarser mesh of k-points may change the gradient by up to a quarter, or by 0.04 × 10²¹ V/m² where it is small.", "Where the asymmetry is near 1, Vzz's sign and axis say little.", "The remaining notes are on the crystal's structure and ground state.", "The crystal lies 26 meV per atom above another structure of this formula, a measured one (COD 1527932) in space group P6_3/mmc."]}, "run_times": {"this_property": ["r²SCAN single point with electric field gradients, 2 runs (6 atoms, spin-polarised): 42 s (1,728 k-points) and 84 s (3,600 k-points) on 16 vCPUs (Intel Xeon)."]}}